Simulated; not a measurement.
{"formula": "Ba2CaPd4Sn3", "space_group": "P-4m2", "property": "electric field gradients and quadrupole couplings", "method": {"name": "r²SCAN", "program": "our DFT code", "known_error": "In our tests on 74 crystals, 83 quadrupole couplings of various elements lay typically 10% from the measured ones, and within 25% four times in five, though small ones can be far off."}, "notes": ["The gradients are for atoms at rest. Vzz is the tensor's principal value of largest size. A coupling is the size of eQVzz/h, for the isotope's tabulated quadrupole moment Q (Stone, IAEA, INDC(NDS)-0833, 2021). A site's number counts its element's sites in the structure's order.", "Spin–orbit coupling is left out, which can move the gradients at and beside Sn. In our tests it moved some heavy elements' by next to nothing, and Bi's in Bi₂Se₃ by over half."], "caution": "Some of these results are doubtful; see the notes after them.", "structure": {"cell": {"a": 4.75, "c": 11.172}, "sites": [["Ba", "2g", 0, 0.5, 0.2643], ["Ca", "1a", 0, 0, 0], ["Pd", "1c", 0.5, 0.5, 0.5], ["Pd", "1d", 0, 0, 0.5], ["Pd", "2g", 0, 0.5, 0.8581], ["Sn", "1b", 0.5, 0.5, 0], ["Sn", "2g", 0, 0.5, 0.615]], "relaxed_in": "r²SCAN", "starting_structure": "a calculated one from the Alexandria database"}, "values": {"sites": {"Ba": {"Vzz_1e21_V_per_m2": -4.77, "asymmetry": 0.12, "Vzz_axis": "at right angles to c", "isotope": "137Ba", "quadrupole_coupling_size_MHz": 27.2, "highest_NQR_line_MHz": 13.7}, "Ca": {"Vzz_1e21_V_per_m2": 3.9, "asymmetry": 0.0, "isotope": "43Ca", "quadrupole_coupling_size_MHz": 3.84, "highest_NQR_line_MHz": 0.824}, "Pd1": {"Vzz_1e21_V_per_m2": 5.15, "asymmetry": 0.0, "isotope": "105Pd", "quadrupole_coupling_size_MHz": 82.1, "highest_NQR_line_MHz": 24.6}, "Pd2": {"Vzz_1e21_V_per_m2": 3.15, "asymmetry": 0.0, "isotope": "105Pd", "quadrupole_coupling_size_MHz": 50.3, "highest_NQR_line_MHz": 15.1}, "Pd3": {"Vzz_1e21_V_per_m2": 16.3, "asymmetry": 0.3, "isotope": "105Pd", "quadrupole_coupling_size_MHz": 261, "highest_NQR_line_MHz": 76.9}, "Sn1": {"Vzz_1e21_V_per_m2": 1.74, "asymmetry": 0.0}, "Sn2": {"Vzz_1e21_V_per_m2": -1.16, "asymmetry": 0.22}}}, "ground_state": {"method": "r²SCAN", "program": "our DFT code", "energy_above_hull_meV_per_atom": 40, "magnetic_order": "none"}, "notes_on_the_results": {"notes": ["Among the atoms of Ba, Vzz lies along 2 different directions.", "The gradient at Pd1, Pd2 and Pd3 is what is left of large parts that cancel. In our repeats of gradients over 0.3 × 10²¹ V/m² that passed our other checks, our DFT code's and VASP's sizes differed by over a quarter at 3 of 36 sites of Pd and 12 of 55 of Pt.", "At Ca, Pd1, Pd2, Pd3, Sn1 and Sn2, a coarser mesh of k-points may change the gradient by up to a quarter, or by 0.04 × 10²¹ V/m² where it is small."]}, "run_times": {"this_property": ["Our DFT code, r²SCAN single point with electric field gradients (10 atoms, 1,568 k-points): 35 s on 16 vCPUs (AMD EPYC).", "Our DFT code, r²SCAN single point with electric field gradients (10 atoms, 726 k-points): 52 s on 4 vCPUs (AMD EPYC).", "Together these used 13 vCPU-minutes."]}}